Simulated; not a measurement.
{"formula": "Li3CoMn2O6", "space_group": "C2", "property": "refractive index and optical absorption", "method": {"name": "r²SCAN+U by independent particles, moved to HSE06's gap, without excitons, local fields, phonons or spin–orbit coupling", "program": "dft", "known_error": "We have no test on magnets, and in our tests on 54 other crystals with direct gaps over 1.2 eV, it missed the refractive index measured below the gap by 3% on average."}, "notes": ["In a magnet one shift for all transitions is crude, and those within an ion's own shell, which colour many such crystals, are missing.", "The onsets share the error of HSE06's gap. In our tests on 44 magnetic insulators of 3d metals, HSE06 missed the measured gap, mostly an edge of absorption, by 0.7 eV on average, and was usually too wide.", "The remaining notes are on the crystal's structure and ground state.", "In our tests on oxides, the gap in r²SCAN with a U missed measured ones by 0.5 eV on average, and was about as often too wide as too narrow.", "r²SCAN+U can choose the wrong magnetic order, or give one to a crystal that really has none."], "structure": {"cell": {"a": 5.184, "b": 8.634, "c": 5.141, "beta": 111.93}, "sites": [["Li", "2a", 0, 0, 0], ["Li", "2a", 0, 0.3307, 0], ["Li", "2a", 0, 0.6684, 0], ["Co", "2b", 0, 0.4992, 0.5], ["Mn", "2b", 0, 0.1708, 0.5], ["Mn", "2b", 0, 0.8381, 0.5], ["O", "4c", 0.2213, 0.005, 0.7291], ["O", "4c", 0.2327, 0.3215, 0.7418], ["O", "4c", 0.2407, 0.1767, 0.2881]], "relaxed_in": "r²SCAN+U (U = 2.3 eV on Co and 1.7 eV on Mn)", "starting_structure": "a calculated one from the Materials Project"}, "values": {"refractive_index_at_long_wavelengths": 2.16, "electronic_permittivity": 4.68, "refractive_index_at_589_nm": 2.28, "refractive_index_at_589_nm_by_polarisation": {"nearly perpendicular to the ab plane": 2.13, "at 3° from a": 2.33, "along b": 2.36}, "birefringence_at_long_wavelengths": 0.203, "birefringence_at_589_nm": 0.226, "abbe_number": null, "onset_of_direct_absorption_at_1_per_μm_eV": 2.73, "onset_above_band_gap_eV": 0.04, "onset_of_direct_absorption_at_10_per_μm_eV": 2.78, "direct_absorption_at_589_nm_per_μm": 0, "efficiency_of_an_ideal_solar_cell_0.5_μm_thick_by_direct_absorption_percent": 7.9}, "ground_state": {"method": "r²SCAN+U", "program": "dft", "energy_above_hull_meV_per_atom": 26, "magnetic_order": "antiferromagnetic"}, "notes_on_the_results": {"notes": ["Every transition is moved up by 1.28 eV, which makes the least direct gap 2.73 eV, as in HSE06. The band gap in HSE06 is 2.68 eV, and without phonons nothing is absorbed between the two.", "The transition across r²SCAN+U's least direct gap is weak: its Kane energy 2|p|²/m is 0.03 eV, as a mean over polarisations. No transition at that point up to 3.0 eV higher has a mean Kane energy of 1 eV. But absorption is strong just above that gap, so the transition across the least direct gap doesn't describe the edge.", "Some polarisation reaches 1 per μm at 2.73 eV, and at 2.88 eV all of them do, a spread of 0.15 eV. The first polarisation lies at 19° from a and the last along b, 90° apart.", "Up to 10 eV, the mean ε₂, smoothed by 0.1 eV, has peaks of 0.82 at 2.8 eV, 2.4 at 3.8 eV and 5.1 at 5.6 eV.", "The mean index rises by 0.1326 from 656 to 486 nm, for an Abbe number of 9.6, which doesn't count, since the crystal absorbs at or near those wavelengths.", "Sunlight (AM1.5G) offers 4.2 mA/cm² above the band gap of 2.68 eV, of which a film 500 nm thick on a mirror, with no reflection at its front, absorbs 3.6. With only the radiative loss of a perfect absorber with that gap, a film's efficiency would be 7.9%."]}, "run_times": {"this_property": ["HSE06 single point with band energies (24 atoms, 32 k-points, bands at 3 k-points, spin-polarised): 2.4 min on 16 vCPUs (Intel Xeon).", "r²SCAN+U single point with independent-particle optics (24 atoms, 180 k-points, 177 bands, k·p interpolation between the k-points, spin-polarised): 3.1 min on 16 vCPUs (Intel Xeon).", "r²SCAN+U single point with independent-particle optics (24 atoms, 180 k-points, 1 k-point for the optics, 59 empty bands, spin-polarised): 7.0 min on 16 vCPUs (Intel Xeon).", "Together these used 3.3 vCPU-hours."]}}